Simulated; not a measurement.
{"formula": "GaTi8N4", "space_group": "I4/m", "property": "surface energy and work function", "of": {"face": "(1 1 0)", "termination": "half a plane of Ga, with Ti at 0.28 Å beneath it as cut"}, "method": {"name": "r²SCAN on a slab", "program": "dft", "known_error": "In our r²SCAN tests, work functions were 0.2 eV too low on average and up to 0.7 (37 faces of 16 crystals), and five elements' mean surface energies within 21% of measurement; compounds' are untested."}, "notes": ["The surface stress is rough: in our test on one face of a metal, it went from 0.8 to 1.9 N/m with the mesh and the thickness.", "The cut leaves half of one plane on each side, and a face that ends in a whole plane can have very different values.", "The cut breaks 36.1 Ti–Ti (2.91 to 3.44 Å), 18.1 Ga–Ti (2.87 Å) and 9.0 Ti–N (2.07 Å) bonds per nm², for the two new faces together.", "The slab is bare and stoichiometric. A learned potential (PET-OMat) chose its cut and starting positions, from which r²SCAN relaxed it. A reconstruction may have been missed, and no other thickness was tried."], "structure": {"cell": {"a": 10.366, "c": 3.021}, "sites": [["Ga", "2a", 0, 0, 0], ["Ti", "8h", 0.0415, 0.3394, 0], ["Ti", "8h", 0.3161, 0.3537, 0], ["N", "8h", 0.1538, 0.6802, 0]], "relaxed_in": "r²SCAN", "starting_structure": "a calculated one from the Alexandria database", "slab": {"atoms": 52, "thickness_A": 14.7, "surface_cell": {"a": 3.02, "b": 14.66, "gamma": 90.0}}}, "values": {"surface_energy_J_per_m2": 2.14, "work_function_eV": 3.68, "tensile_surface_stress_averaged_over_directions_N_per_m": 3.2, "outer_atoms_move_out_from_slab_middle_A": {"Ga": -0.31}}, "ground_state": {"method": "r²SCAN", "program": "dft", "energy_above_hull_meV_per_atom": 49, "magnetic_order": "none"}, "notes_on_the_results": {"notes": ["Another cut of this face gives 2.21 J/m², as the mean of its two sides.", "The remaining notes are on the crystal's structure and ground state.", "The crystal's relaxation began in space group C2/m with 13 atoms in the primitive cell, and ended within 0.03 Å of the higher symmetry of space group I4/m."]}, "run_times": {"this_property": ["The learned potential PET-OMat, first guess at the structure, which DFT may not use (13 atoms): 8 s on 4 vCPUs (AMD EPYC).", "The learned potential PET-OMat, screening and relaxations of candidate slabs, 3 runs (at most 112 atoms): from 36 s (1 face) to 2.7 min (14 faces) on 16 vCPUs, summing to 4.9 min.", "r²SCAN relaxation in a fixed cell, 4 runs (cell with vacuum): from 74 s (26 atoms, 60 k-points, 6 steps) to 1.9 min (52 atoms, 36 k-points, 7 steps) on 16 vCPUs (AMD EPYC), summing to 6.0 min.", "r²SCAN single point, 8 runs: from 36 s (13 atoms, 1,296 k-points) to 2.3 min (91 atoms, 36 k-points, cell with vacuum) on 16 vCPUs (AMD EPYC), summing to 10 min.", "Together these used 5.7 vCPU-hours.", "These runs were for 4 cuts of its faces together."]}}